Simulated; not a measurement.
{"formula": "Sc4NiGa", "space_group": "C2/c", "property": "magnetic ground state among collinear orders", "method": {"name": "r²SCAN", "program": "dft", "known_error": "On metals with no moment on V to Ni or in an f shell in our tests, it told rightly whether a magnet has a net moment or is an antiferromagnet in 4 of 7, gave moments to 7 of 18 that have no magnetic order, and made weak magnets' moments several times too large. Its competing phases and elements may have used any of our builds. Put on one zero, their energies agreed within 0.13 meV per atom in nine of ten, but about one magnetic run in fifty ended in another state."}, "notes": ["The moments are spins alone, and a site's is that within a sphere whose radius is about 0.4 of its atom's shortest bond.", "A label such as Sc1 counts that element's sites, in the structure's order.", "The polarisation is averaged over about 0.1 eV."], "caution": "Some of these results are doubtful; see the notes after them.", "values": {"magnetic_order": "ferromagnetic", "kind_of_order_is_decided_in_this_method": false, "net_moment_μB_per_formula_unit": 1.86, "magnetisation_T": 0.18, "site_moments_μB": {"Sc1": 0.24, "Sc2": 0.21, "Ni": -0.06}, "spin_polarisation_at_fermi_level_percent": 0, "list_of_orders": [{"order": "parallel spins", "energy_meV_per_magnetic_atom": 0}, {"order": "parallel spins (0.2 μB on only half of the Sc)", "energy_meV_per_magnetic_atom": 1.7}, {"order": "spins opposed in all of the Sc2–Sc2 pairs at 4.84 Å (0.2 μB on only half of the Sc)", "energy_meV_per_magnetic_atom": 2.2}, {"order": "no moments", "energy_meV_per_magnetic_atom": 13.4}]}, "structure": {"cell": {"a": 8.137, "b": 12.446, "c": 5.394, "beta": 115.27}, "sites": [["Sc", "8f", 0.1189, 0.1783, 0.0786], ["Sc", "8f", 0.2113, 0.4307, 0.3189], ["Ni", "4e", 0, 0.0026, 0.25], ["Ga", "4e", 0, 0.6296, 0.25]], "relaxed_in": "r²SCAN", "starting_structure": "a calculated one from the Alexandria database"}, "ground_state": {"method": "r²SCAN", "program": "dft", "energy_above_hull_meV_per_atom": 99}, "notes_on_the_results": {"notes": ["By their coarse meshes of k-points, the list's energies can be several meV off.", "The magnetic order is undecided, since the lowest states are too close to rank with confidence. One of them has opposed spins and no net moment, and the values are for another. DFT often gives a metal weak moments that the real one lacks, so this one's may not be real.", "This is the lowest state found from 17 collinear starts. The list's distances and energies, per Sc, are from rougher runs with fewer k-points, on the structure relaxed from parallel spins. With the two compared states relaxed and with the full k-points, the best other state lies 1.1 meV per Sc higher."]}}